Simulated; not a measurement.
{"material": "amorphous Ca₇₀Zr₂₀Fe₁₀", "nominal_atomic_percent": {"Ca": 70.0, "Fe": 10.0, "Zr": 20.0}, "how_its_cells_were_made": "The learned potential PET-OMat-S 1.0 cooled 6 melts of about 100 atoms (starting temperature 1700 to 2100 K) at 19 to 23 K/ps, with its pressure corrected to DFT's, to 45% of their starting temperature, and then to 300 K in a few ps. VASP, in r²SCAN at one k-point, with collinear spin from a ferromagnetic start, then relaxed each glass's atoms and volume at 0 K. So fast a quench leaves more disorder than a real glass has, and the composition may really crystallise or unmix.", "caution": "Some of these results are doubtful; see the notes after them.", "cell": "Number 2 of 6. One cell's values scatter about the glass's.", "atoms_in_the_cell": {"Ca": 70, "Fe": 10, "Zr": 20}, "structure": {"method": "A learned potential's quench, relaxed in r²SCAN by VASP.", "cubic_cell_side_angstrom": 15.355, "positions_angstrom": {"Ca": [[14.39, 12.44, 6.67], [5.25, 8.51, 1.08], [5.66, 1.44, 6.33], [6.34, 6.77, 3.97], [15.28, 10.19, 3.62], [0.24, 7.42, 1.06], [5.56, 12.99, 6.98], [2.94, 12.63, 12.95], [11.63, 10.69, 4.43], [11.34, 13.6, 8.3], [13.69, 13.67, 12.24], [4.8, 11.03, 9.78], [12.85, 4.83, 0.9], [0.39, 14.61, 15.15], [3.6, 5.19, 1.71], [13.27, 10.36, 10.32], [6.3, 12.08, 0.34], [14.31, 8.69, 7.17], [4.41, 3.09, 13.35], [2.23, 2.53, 8.6], [0.77, 5.75, 7.71], [2.71, 7.17, 13.92], [10.21, 12.5, 11.58], [6.79, 13.16, 12.15], [2.38, 10.68, 6.83], [4.52, 11.15, 3.85], [11.04, 1.19, 10.86], [10.01, 11.91, 15.1], [2.68, 7.86, 4.29], [8.73, 12.38, 5.75], [14.49, 0.34, 9.18], [4.02, 4.52, 5.58], [6.37, 2.88, 2.38], [1.58, 8.79, 10.66], [9.18, 0.84, 5.76], [1.42, 4.76, 11.4], [14.96, 2.11, 6.02], [5.48, 9.69, 13.01], [7.76, 2.89, 11.73], [8.0, 15.14, 9.07], [11.63, 15.34, 14.92], [9.59, 13.84, 2.55], [10.04, 3.25, 14.48], [13.7, 6.72, 12.55], [12.47, 14.89, 4.78], [1.13, 3.36, 15.26], [11.98, 8.84, 1.02], [2.38, 10.89, 0.8], [1.5, 0.87, 12.07], [0.3, 4.79, 3.81], [6.97, 5.59, 14.72], [14.04, 1.5, 2.18], [6.02, 14.57, 3.37], [4.42, 15.26, 10.08], [13.66, 2.64, 13.03], [1.22, 13.64, 3.41], [2.69, 1.71, 3.37], [12.98, 7.14, 4.11], [13.29, 12.55, 1.55], [9.54, 6.01, 2.24], [8.14, 10.13, 2.99], [9.95, 2.09, 2.51], [2.33, 14.69, 6.74], [3.96, 15.31, 0.14], [14.79, 10.39, 13.87], [5.65, 3.81, 8.95], [1.22, 12.68, 9.82], [5.19, 6.37, 11.26], [7.73, 0.34, 14.95], [4.08, 7.48, 7.92]], "Fe": [[11.54, 7.5, 6.7], [10.49, 3.44, 6.39], [10.72, 5.68, 5.07], [8.67, 9.73, 7.13], [10.01, 5.61, 7.39], [8.6, 10.35, 13.09], [7.7, 10.55, 11.08], [9.6, 7.84, 8.09], [11.36, 4.05, 8.96], [10.78, 7.15, 11.65]], "Zr": [[13.66, 3.88, 9.62], [10.49, 6.52, 13.9], [7.28, 6.41, 7.25], [8.74, 5.99, 9.96], [9.3, 7.87, 5.41], [9.01, 3.27, 8.41], [11.06, 4.52, 11.38], [6.42, 9.39, 6.35], [11.92, 6.81, 9.32], [8.69, 8.7, 15.11], [11.05, 9.38, 13.14], [12.86, 5.03, 6.87], [11.91, 2.0, 7.63], [8.29, 11.53, 8.9], [7.15, 8.63, 9.31], [11.1, 10.08, 7.63], [8.5, 4.28, 5.28], [12.07, 3.58, 4.44], [10.0, 9.27, 10.33], [8.22, 7.9, 12.34]]}}, "density": {"method": "The volume that VASP's r²SCAN gave after the learned potential's quench.", "known_error": "Against 31 measured amorphous metals it was 3% high on average, and its root-mean-square error in a change was 9%.", "g_per_cm3": 2.38}, "notes_on_the_results": {"caution": ["Some or all of this alloy's cells have partly unmixed, into domains about as wide as a cell. So the values can depend on the cell's size, and needn't be a uniform glass's."]}}